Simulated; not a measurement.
{"material": "amorphous P₁₁Si₇Se₈₂", "family": "infrared chalcogenide glasses", "design": {"base": "Se", "second": "P", "second_percent": 11, "third": "Si", "third_percent": 7, "fourth": null, "fourth_percent": 0}, "nominal_atomic_percent": {"P": 11.0, "Se": 82.0, "Si": 7.0}, "method": "One cell of this glass, which learned potentials quenched from the melt and DFT then relaxed. One cell's values scatter about the glass's. The melts were cooled under a load, which was chosen to bring six trial glasses near their measured densities. So fast a quench leaves more disorder than a real glass has, and the composition may really crystallise or unmix. VASP then calculated the cells in r²SCAN+rVV10 at one k-point, without spin. A cell counts as relaxed if no force is over 0.15 eV/Å. A learned potential proposes how the ions follow a strain or a field, and directions in which it slides are pinned. That can leave one cell's modulus a fifth too high. The moduli are Voigt's averages, an upper bound. Neighbours are counted within 0.4 Å of the sum of their covalent radii but not across four-membered rings, and their means are over the atoms. The mean bond length averages each kind of bond's median. The formation energy is from the elements' crystals and molecules, whose runs had their own cutoff and k-meshes, with no correction. The electrons' responses are plain r²SCAN's. The spectrum is of independent electrons on a finer mesh, with the empty bands raised by HSE06's shift. Tauc's line is fitted where α is 100,000 to 400,000 per cm. The index is at 1550 nm, from that spectrum alone. The index leaves out the defects' absorption, below the Tauc gap or under 0.25 eV in r²SCAN. A nearly gapless cell's index can be a fifth from the others'.", "check_against_measurements": {"summary": "Against measurements on chalcogenide films and glasses, this method's mean error, and its root-mean-square error in a change, were: density 3% low and 4% (32 cases, and 1 with no value); Young's modulus 14% low and 20% (32 cases); index 7% high and 11% (18 cases); dielectric constant κ 4% high and 24% (8 cases, and 2 with no value); Tauc gap 22% low and 29% (27 cases). Over amorphous materials of all sorts, they were 1% high and 2% for 50 bond lengths, and 1% high and 13% for 53 coordination numbers. Between like materials the Tauc gap did no better than predicting no change. There were too few cases to judge dielectric constant κ. No formation energy or thermal conductivity was compared.", "properties": {"density": {"bar": "met", "least_change_taken_as_resolved": "10%"}, "Young's modulus": {"bar": "missed, with an error in a change of 20%, against a bar of 13% and 44% for predicting no change", "least_change_taken_as_resolved": "22%"}, "refractive index": {"bar": "missed, with an error in a change of 11%, against a bar of 3.5% and 22% for predicting no change", "least_change_taken_as_resolved": "13%"}, "mean bond length": {"bar": "missed, with an error in a change of 2.7% among films, against a bar of 2% and 22% for predicting no change", "least_change_taken_as_resolved": "4%"}, "mean coordination number": {"bar": "missed, with an error in a change of 13% (15% among films), against a bar of 10% and 69% for predicting no change", "least_change_taken_as_resolved": "17%"}}, "failed": {"Tauc gap, between like materials": "an error in a change of 29%, against a bar of 9% and 24% for predicting no change"}}, "atoms_in_the_cell": {"P": 12, "Se": 84, "Si": 7}, "density_g_per_cm3": 3.856, "youngs_modulus_gpa": 11.562, "mean_coordination": 2.252, "mean_bond_length_angstrom": 2.322, "formation_energy_ev_per_atom": -0.028, "static_dielectric_constant": 8.097, "refractive_index": 2.498, "tauc_gap_ev": 1.733, "bulk_modulus_gpa": 9.232, "shear_modulus_gpa": 4.477, "electronic_dielectric_constant": 6.164, "hse06_gap_between_levels_at_gamma_ev": 1.93, "failures": [], "structure_from_the_learned_potential": {"cubic_cell_side_angstrom": 14.572, "positions_angstrom": {"P": [[11.91, 12.98, 12.829], [2.213, 10.352, 1.472], [14.551, 3.344, 9.74], [5.277, 4.069, 11.412], [7.256, 12.083, 0.867], [7.842, 7.848, 4.006], [0.793, 6.952, 3.512], [3.755, 2.719, 5.924], [5.379, 5.122, 8.057], [4.201, 10.327, 0.49], [1.536, 7.971, 13.357], [5.797, 0.6, 13.912]], "Se": [[9.986, 0.896, 11.449], [6.511, 2.726, 14.426], [7.82, 9.567, 5.221], [5.761, 1.696, 5.961], [9.587, 0.982, 5.925], [1.979, 12.637, 1.735], [7.83, 13.777, 6.361], [3.685, 14.398, 7.922], [9.488, 10.477, 8.116], [12.547, 14.183, 4.021], [2.578, 7.825, 4.659], [2.829, 2.051, 7.876], [8.577, 6.453, 10.631], [6.497, 6.96, 7.367], [0.285, 1.374, 0.199], [12.917, 11.987, 7.254], [10.537, 11.402, 2.901], [13.108, 12.69, 0.215], [2.897, 2.634, 3.986], [11.568, 7.116, 9.143], [6.622, 11.661, 13.301], [5.684, 10.917, 2.103], [11.696, 9.168, 0.443], [14.283, 8.088, 6.964], [11.743, 5.622, 7.246], [0.374, 5.428, 8.829], [3.895, 4.931, 6.287], [9.381, 1.715, 3.817], [5.148, 0.461, 3.965], [6.894, 13.342, 4.357], [1.296, 6.526, 10.622], [11.615, 3.19, 1.02], [2.024, 5.864, 1.892], [4.183, 5.538, 9.92], [0.864, 2.186, 12.623], [12.465, 3.662, 10.707], [4.277, 1.954, 11.094], [12.786, 4.632, 4.3], [11.051, 0.366, 2.481], [1.185, 14.131, 5.238], [3.359, 11.366, 5.056], [12.156, 6.236, 2.786], [14.56, 0.987, 3.828], [11.867, 0.704, 12.818], [3.809, 4.675, 13.103], [6.643, 3.451, 8.337], [14.552, 10.649, 4.17], [4.345, 12.086, 13.615], [14.177, 7.575, 12.055], [13.782, 2.298, 7.835], [7.385, 4.347, 4.791], [0.389, 5.299, 5.058], [9.053, 4.176, 11.084], [1.275, 9.751, 7.627], [12.163, 8.854, 7.696], [9.036, 6.05, 4.853], [6.724, 6.668, 12.056], [13.611, 10.497, 10.637], [5.406, 10.273, 8.498], [13.173, 12.484, 9.58], [10.703, 0.587, 9.202], [11.35, 5.099, 14.069], [11.664, 8.131, 4.178], [10.602, 12.228, 6.973], [4.85, 9.897, 10.735], [0.601, 6.304, 0.069], [8.641, 8.199, 1.918], [1.752, 13.349, 8.743], [9.881, 12.382, 13.826], [11.387, 9.634, 11.293], [3.696, 1.171, 0.18], [6.431, 4.956, 2.731], [9.794, 11.038, 10.415], [4.459, 8.376, 14.318], [0.881, 10.052, 14.183], [2.578, 10.39, 10.805], [13.912, 3.149, 1.405], [10.281, 3.855, 7.596], [2.335, 12.729, 10.933], [8.872, 2.418, 14.318], [4.616, 8.408, 7.365], [6.81, 14.299, 1.214], [7.815, 6.082, 14.072], [5.77, 7.074, 3.494]], "Si": [[9.292, 4.462, 13.346], [11.744, 2.603, 8.838], [3.117, 2.485, 12.953], [10.619, 9.167, 2.454], [1.71, 9.822, 5.401], [1.577, 12.286, 3.966], [11.297, 11.406, 0.748]]}}, "structure_relaxed_by_dft": {"cubic_cell_side_angstrom": 14.583, "positions_angstrom": {"P": [[11.944, 13.001, 12.915], [2.159, 10.378, 1.482], [0.213, 3.484, 9.776], [5.279, 3.938, 11.314], [7.317, 11.929, 0.874], [7.842, 7.908, 4.1], [0.732, 6.929, 3.401], [3.713, 2.797, 5.816], [5.393, 5.085, 8.062], [4.154, 10.297, 0.546], [1.575, 8.053, 13.361], [5.948, 0.561, 13.963]], "Se": [[10.14, 0.894, 11.384], [6.564, 2.658, 0.03], [7.755, 9.708, 5.196], [5.782, 1.857, 5.705], [9.469, 0.922, 6.024], [1.942, 12.661, 1.716], [7.674, 13.717, 6.424], [3.607, 14.447, 7.827], [9.434, 10.424, 8.229], [12.423, 14.107, 4.077], [2.473, 7.841, 4.596], [2.984, 2.162, 7.861], [8.577, 6.385, 10.574], [6.423, 7.014, 7.51], [0.371, 1.325, 0.197], [12.768, 12.063, 7.315], [10.575, 11.272, 2.953], [13.099, 12.692, 0.316], [2.738, 2.723, 3.951], [11.546, 7.146, 9.121], [6.656, 11.502, 13.336], [5.74, 10.832, 2.117], [11.636, 9.126, 0.375], [14.236, 8.164, 6.927], [11.807, 5.696, 7.211], [0.392, 5.582, 8.836], [3.923, 4.983, 6.255], [9.294, 1.628, 3.901], [5.117, 0.514, 3.863], [6.816, 13.352, 4.378], [1.316, 6.828, 10.556], [11.79, 3.312, 0.938], [2.036, 5.808, 1.89], [4.059, 5.282, 9.865], [0.976, 1.902, 12.554], [12.698, 3.688, 10.783], [4.4, 1.755, 11.053], [12.787, 4.48, 4.417], [10.876, 0.216, 2.56], [1.13, 14.213, 5.174], [3.304, 11.42, 5.041], [12.034, 5.934, 2.799], [14.365, 0.969, 3.811], [11.915, 0.706, 12.901], [3.792, 4.521, 13.005], [6.744, 3.478, 8.282], [14.5, 10.689, 4.173], [4.389, 12.001, 13.633], [14.189, 7.65, 12.093], [14.01, 2.451, 7.863], [7.421, 4.44, 4.964], [0.321, 5.423, 5.077], [9.101, 4.127, 11.088], [1.289, 9.771, 7.626], [12.113, 8.916, 7.69], [9.044, 6.204, 5.061], [6.723, 6.625, 11.987], [13.65, 10.529, 10.609], [5.212, 10.302, 8.332], [13.068, 12.528, 9.644], [10.994, 0.64, 9.197], [11.346, 5.192, 14.078], [11.839, 7.995, 4.082], [10.434, 12.243, 7.082], [4.755, 10.134, 10.615], [0.66, 6.357, 0.029], [8.676, 8.094, 1.993], [1.652, 13.514, 8.716], [9.908, 12.399, 13.878], [11.459, 9.578, 11.283], [3.817, 1.076, 0.175], [6.499, 4.983, 2.882], [9.843, 11.008, 10.513], [4.313, 8.284, 14.503], [0.853, 10.102, 14.189], [2.475, 10.624, 10.812], [14.128, 3.29, 1.156], [10.435, 3.845, 7.621], [2.233, 12.954, 10.933], [8.935, 2.464, 14.441], [4.429, 8.328, 7.384], [6.921, 14.164, 1.222], [7.91, 6.212, 13.996], [5.775, 7.104, 3.584]], "Si": [[9.287, 4.468, 13.352], [11.972, 2.713, 8.869], [3.212, 2.294, 12.895], [10.689, 9.044, 2.449], [1.655, 9.855, 5.391], [1.518, 12.329, 3.951], [11.298, 11.359, 0.789]]}}, "run_times": ["melt and quench on a learned NEP in LAMMPS, and an anneal on PET-MAD-S 1.6, 6 runs (97 to 104 atoms): 789 to 970 s each on 4 vCPUs (AMD EPYC, Intel Xeon).", "r²SCAN+rVV10 relaxation in VASP, 6 runs (97 to 104 atoms): 658 to 3,155 s each on 16 vCPUs (AMD EPYC, Intel Xeon).", "r²SCAN response to a field in VASP, 4 runs (97 to 104 atoms): 1,077 to 1,820 s each on 16 vCPUs (AMD EPYC, Intel Xeon).", "r²SCAN+rVV10 force constants in VASP, 4 runs (97 to 104 atoms): 521 to 812 s each on 16 vCPUs (AMD EPYC, Intel Xeon).", "r²SCAN+rVV10 elastic constants in VASP, 6 runs (97 to 104 atoms): 768 to 1,365 s each on 16 vCPUs (AMD EPYC, Intel Xeon).", "HSE06 levels in VASP, 4 runs (97 to 104 atoms): 197 to 277 s each on 16 vCPUs (AMD EPYC, Intel Xeon).", "r²SCAN optical spectrum in VASP, 4 runs (97 to 104 atoms): 399 to 633 s each on 16 vCPUs (AMD EPYC, Intel Xeon)."]}